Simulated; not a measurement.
{"formula": "InAl3P4", "space_group": "P-43m", "property": "vacancy", "of": {"defect": "In vacancy", "charge": 0}, "method": {"name": "r²SCAN supercell, relaxed in a fixed cell", "program": "our DFT code", "known_error": "In 25 pure metals the vacancy's energy was 0.3 eV from the measured one on average and up to 1.1 eV off, and five vacancies other than O's in compounds with a gap were 0.2 to 1.1 eV too low; no alloy or metallic compound was checked, and of magnetic compounds only two oxides, whose O vacancies were 0.3 and 0.9 eV too high."}, "notes": ["It is in a supercell of 64 atoms that repeats every 11.2 Å.", "In the compound the chemical potential of In is at most its element's, and wherever it is lower, the vacancy costs less by as much.", "Only the neutral defect was calculated, though in a crystal with a gap a charged one may cost less.", "The remaining notes are on the crystal's structure and ground state.", "The gap in r²SCAN is typically 20 to 30% too narrow, by our tests."], "structure": {"cell": {"a": 5.58}, "sites": [["In", "1a", 0, 0, 0], ["Al", "3c", 0, 0.5, 0.5], ["P", "4e", 0.261, 0.261, 0.261]], "relaxed_in": "r²SCAN", "starting_structure": "an ordered model of a disordered alloy, made by putting other elements into a structure from the Materials Project or the Crystallography Open Database and relaxing it with the learned potential PET-OMat"}, "values": {"formation_energy_with_its_atom_put_in_its_element_eV": 4.62, "the_same_with_no_atom_moved_eV": 4.72, "element_as": "tetragonal In (space group I4/mmm)", "change_of_net_moment_muB": 3.0}, "ground_state": {"method": "r²SCAN", "program": "our DFT code", "energy_above_hull_meV_per_atom": 12, "magnetic_order": "none"}, "repeats": [{"of": "a vacancy", "report": ["Vacancy of In, by VASP in r²SCAN, with the atoms where our DFT code left them: 4.64 eV, against tetragonal In (space group I4/mmm). It has a moment of 3.00 μB.", "It ran on the relaxation's k-points, where it gave 4.61 eV, and takes the first calculation's correction for finer ones. Its own bands weren't checked for crowding by electrons or holes.", "The repeat keeps the first calculation's atoms and supercell, so it doesn't show whether a lower form was missed, or test the supercell's size."]}], "notes_on_the_results": {"notes": ["Relaxing moves the nearest atoms: 4 P by 0.10 Å inwards.", "The crystal's gap in r²SCAN is 2.05 eV, and the vacancy leaves 3.0 empty states in it, about 0.7 eV above the valence band.", "A learned potential (PET-OMat) gave DFT its first guess, and found no other low minimum by pushing the atoms around this vacancy. A further starting structure for DFT had a new bond between two of the vacancy's anions. That gave no clearly lower form."]}, "run_times": {"this_property": ["The learned potential PET-OMat, relaxations of a supercell with a vacancy (63 atoms, 1 defect position): 28 s on 16 vCPUs (AMD EPYC).", "Our DFT code, r²SCAN relaxation in a fixed cell, 5 runs (4 k-points): from 10 s (64 atoms, 4 steps) to 27 s (63 atoms, spin-polarised, 4 steps) on 16 vCPUs (AMD EPYC), summing to 94 s.", "Our DFT code, r²SCAN single point, 5 runs: from 5 s (8 atoms, 32 k-points) to 35 s (63 atoms, 4 k-points, spin-polarised) on 4 vCPUs (AMD EPYC), summing to 1.9 min.", "Our DFT code, r²SCAN single point, 7 runs (63 atoms, spin-polarised): from 12 s (4 k-points) to 29 s (3×3×3 k-mesh) on 16 vCPUs (AMD EPYC), summing to 2.4 min.", "Together these used 78 vCPU-minutes.", "Its runs, timed or not, include those on the perfect crystal, but not any shared ones behind its element's energy."]}}